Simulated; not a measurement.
{"property": "how strain changes a point defect's energies", "host": "C11b MoSi2", "formula": "MoSi2", "defect": "Si on a site of Mo", "symbol": "Si_Mo", "method": "Plane-wave PAW DFT, in a supercell of 108 sites with 6×6×4 k-points, Methfessel–Paxton smearing of 0.2 eV and the defect's own symmetry, at 0 K and without vibrations, dispersion or spin–orbit coupling. It started on that site and was rattled and relaxed, and no other site was searched. PBEsol relaxed the atoms to 0.005 eV/Å without strain, and to 0.01 at each strain of the series. r²SCAN and RPBE each moved the atoms again, without strain. Each method has its own lattice and elastic constants, and its cutoff's middle is 390 eV in PBEsol, 450 eV in r²SCAN and 390 eV in RPBE. Each relaxed cell was searched for lower electronic states of that symmetry. A strained one starts from the unstrained structure and magnetic order, so another form may come lower under strain. Dipoles come from the stress less the perfect supercell's, averaged over the defect's own symmetry.", "known_error": "On about 4×4×4 k-points the main method (PBEsol, or RPBE in Fe, Co and Ni) missed 63 measured volumes of solutes and vacancies in elemental metals by just over 25% of their mean size on average, with every clear sign right, which narrowly fails a mark that was set beforehand. It was worst in iron and for both vacancies that were checked, whose contractions came out about twice the measured ones. No compound was checked. The series' departures from straight lines depend on the k-mesh, and are unsure.", "definitions": "Strain and stress are positive in tension. The conventional cell's a lies along x and its b in the plane of x and y, and tensors are listed as xx, yy, zz, yz, xz and xy. The elastic dipole is minus the formation energy's slope in the strain, with the atoms' chemical potentials fixed. The relaxation volume is that energy's slope in the pressure, where 1 Å³ is 6.24 meV/GPa. It's the crystal's change of volume at a fixed number of sites. An atom's listed neighbours are only its nearest, and may leave out bonds that are over about a tenth longer. Under biaxial strain the crystal is a film on the named plane with a free face, and under uniaxial stress a bar along the named direction with free sides, both by linear elasticity.", "notes": ["In this host the slopes under biaxial strain or uniaxial stress may depend on the k-mesh. In three of eight repeats on a finer k-mesh in non-cubic metals, a single defect's slope under biaxial strain or uniaxial stress moved by 12 to 17%, while its volume held.", "At a biaxial strain of -2% in PBEsol, the defect may have changed its form, as an atom moved 0.34 Å."], "host_crystal": {"space_group": "I4/mmm", "a_b_c_Å": {"PBEsol": [3.19, 3.19, 7.82], "r²SCAN": [3.202, 3.202, 7.818], "RPBE": [3.231, 3.231, 7.904]}, "volume_per_atom_Å3": {"PBEsol": 13.27, "r²SCAN": 13.36, "RPBE": 13.75}, "bulk_modulus_GPa": {"PBEsol": 219, "r²SCAN": 218, "RPBE": 198}, "elastic_constants_in_PBEsol_GPa": {"C11": 416, "C12": 121, "C13": 95, "C33": 523, "C44": 206, "C66": 201}}, "structure_in_PBEsol": {"point_group_within_0.04_Å": "mm2", "in_words": "One Si has 2 Si at 2.45 to 2.46 Å and 6 Si at 2.64 to 2.67 Å, and lies 0.35 Å from a site of Mo, which in the perfect crystal has 10 neighbours at a mean 2.60 Å.", "nearest_atoms_Å": ["Si 0.00 0.00 0.00", "Si 1.45 1.45 -1.34", "Si 1.45 1.45 1.35", "Si -0.24 -0.24 -2.62", "Si -0.24 -0.24 2.62", "Si 1.37 -1.90 -1.29", "Si 1.37 -1.90 1.29", "Si -1.90 1.37 -1.29", "Si -1.90 1.37 1.29"]}, "Bader_charges_and_volumes_in_PBEsol": "Si +0.02 e and 13.7 Å³; the perfect host's Mo +0.04 e and 14.7 Å³; the perfect host's Si -0.02 e and 12.6 Å³", "elastic_dipole_eV": {"PBEsol": [8.2, 8.2, -2.3, 0.0, 0.0, 2.5], "r²SCAN": [9.1, 9.1, -5.7, 0.0, 0.0, 3.8], "RPBE": [8.5, 8.5, -1.3, 0.0, 0.0, 2.9]}, "relaxation_volume_Å3": {"PBEsol": 3.8, "r²SCAN": 3.6, "RPBE": 4.6}, "slopes_of_the_formation_energy": {"meV_per_%_of_biaxial_strain": {"(0 0 1)": {"PBEsol": -173, "r²SCAN": -201, "RPBE": -174}}, "meV_per_%_of_strain_under_uniaxial_stress": {"[1 0 0]": {"PBEsol": -64, "r²SCAN": -77, "RPBE": -66}}}, "agreement_of_the_methods": "Each of the defect's volumes and slopes has 3 methods. Of the 3 that aren't close to zero, they agree on every sign, and their range is a median 16% of the largest size.", "series_in_PBEsol": {"hydrostatic_pressure": {"volume_change_%": [-1.5, 0.0, 1.5], "pressure_GPa": [3.39, 0.0, -3.16], "defect": {"change_in_formation_energy_meV": [72, 0, -84], "mean_distance_from_Si_to_its_8_nearest_Si_Å": [2.598, 2.612, 2.627]}}, "biaxial_strain_on_(0 0 1)": {"strain_%": [-2.0, -1.0, 0.0, 1.0, 2.0], "stress_GPa": [-10.84, -5.22, 0.0, 4.82, 9.27], "volume_change_per_unit_strain": 1.64, "defect": {"change_in_formation_energy_meV": [214, 141, 0, -203, -464], "mean_distance_from_Si_to_its_8_nearest_Si_Å": [2.618, 2.604, 2.612, 2.625, 2.641]}}, "uniaxial_stress_along_[1 0 0]": {"strain_%": [-1.0, 0.0, 1.0], "stress_GPa": [-3.78, 0.0, 3.65], "volume_change_per_unit_strain": 0.61, "defect": {"change_in_formation_energy_meV": [43, 0, -84], "mean_distance_from_Si_to_its_8_nearest_Si_Å": [2.608, 2.612, 2.617]}}}, "run_times": ["PBEsol relaxation, in the DFT code (108 atoms): 32 s on 32 vCPUs (AMD EPYC).", "PBEsol relaxation and search for lower states of the perfect supercell, in the DFT code (108 atoms): 67 s on 32 vCPUs (AMD EPYC).", "PBEsol relaxation and search for lower states, in the DFT code (108 atoms): 422 s on 32 vCPUs (AMD EPYC).", "PBEsol relaxations and searches for lower states under strain of the perfect supercell, in the DFT code, 3 runs (108 atoms): 133 to 243 s each on 32 vCPUs (AMD EPYC).", "PBEsol relaxations and searches for lower states under strain, in the DFT code, 3 runs (108 atoms): 471 to 987 s each on 32 vCPUs (AMD EPYC).", "r²SCAN relaxation and search for lower states of the perfect supercell, in the DFT code (108 atoms): 162 s on 32 vCPUs (AMD EPYC).", "r²SCAN relaxation and search for lower states, in the DFT code (108 atoms): 327 s on 32 vCPUs (AMD EPYC).", "RPBE relaxation and search for lower states of the perfect supercell, in the DFT code (108 atoms): 75 s on 32 vCPUs (AMD EPYC).", "RPBE relaxation and search for lower states, in the DFT code (108 atoms): 211 s on 32 vCPUs (AMD EPYC)."]}